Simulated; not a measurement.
{"formula": "Ba(PF6)F", "space_group": "P-1", "property": "band gap under pressure", "method": {"name": "r²SCAN, from cells of slightly less and more volume with the shape and atoms relaxed, at 0 K", "program": "dft", "known_error": "In our tests of r²SCAN on nine mostly stiff crystals without moments, the gap's dE/d ln V was on average 1.0 eV from the measured one and its dE/dP 7 meV per GPa, though a soft crystal's error per GPa can be many times that."}, "notes": ["The remaining notes are on the crystal's structure and ground state.", "The gap of a halide in r²SCAN is typically 25 to 35% too narrow, by our tests."], "caution": "Some of these results are doubtful; see the notes after them.", "structure": {"cell": {"a": 4.705, "b": 7.306, "c": 7.516, "alpha": 106.23, "beta": 102.12, "gamma": 90.3}, "sites": [["Ba", "2i", 0.1691, 0.3317, 0.2772], ["P", "2i", 0.3576, 0.1907, 0.7951], ["F", "2i", 0.1096, 0.0691, 0.8459], ["F", "2i", 0.1492, 0.1808, 0.5941], ["F", "2i", 0.2149, 0.386, 0.8942], ["F", "2i", 0.2837, 0.5905, 0.5946], ["F", "2i", 0.3951, 0.6865, 0.2478], ["F", "2i", 0.4367, 0.7954, 0.9973], ["F", "2i", 0.5048, 0.0045, 0.2964]], "relaxed_in": "r²SCAN", "starting_structure": "a guess, made by putting other elements into another crystal's structure, and relaxing or resizing it with learned potentials"}, "values": {"gap_slope_with_pressure_meV_per_GPa": 13.5, "gap_slope_with_log_volume_eV": -0.4, "least_direct_gap_slope_with_log_volume_eV": -0.4, "hydrostatic_bulk_modulus_GPa": 29.8}, "ground_state": {"method": "r²SCAN", "program": "dft", "energy_above_hull_meV_per_atom": 0, "band_gap_eV": 7.39, "magnetic_order": "none"}, "notes_on_the_results": {"notes": ["With 2% less and more volume (steps of 0.02 in ln V), and the shape and atoms relaxed, the pressure changes by +0.64 and −0.55 GPa, which is a bulk modulus of 29.8 GPa. Each 1% of volume changes a by 0.28%, b by 0.24% and c by 0.36%, and the angles too.", "The r²SCAN gap changes by +10 meV when squeezed and by −6 meV when stretched, so dE/d ln V is −0.40 eV and dE/dP is 13.5 meV per GPa.", "The gap stays direct, so the least direct gap has nearly the same slope.", "A slope of under 1 eV in the volume is within the method's error, so even its sign is unsure."]}, "run_times": {"this_property": ["r²SCAN relaxation in a fixed cell, 11 runs (18 atoms, 160 k-points): from 15 s (2 steps) to 41 s (6 steps) on 16 vCPUs (AMD EPYC), summing to 4.8 min.", "r²SCAN single point with band energies, 3 runs (18 atoms, 45 k-points): from 10 s (bands at 76 k-points) to 12 s (bands at 68 k-points) on 16 vCPUs (AMD EPYC), summing to 33 s.", "Together these used 86 vCPU-minutes."]}}